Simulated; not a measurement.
{"formula": "CaMg5", "space_group": "F-43m", "property": "plasma frequency and Fermi velocity", "method": {"name": "r²SCAN", "program": "The DFT code and BoltzTraP2 26.3.1", "known_error": "In our tests on 28 metals, its plasma frequencies missed the measured ones by 13% in the median and were mostly too high, most of all in the magnets Fe and FeSn, at 1.7 and 2.6 times the measured."}, "notes": ["BoltzTraP2 interpolated the bands from 120 irreducible k-points. The sums over the Fermi surface are at 300 K, without spin–orbit coupling. The plasma frequency is Drude's, unscreened. All electrons are taken to have one mean free path λ, which isn't calculated. Correlations that make electrons heavier are left out."], "structure": {"cell": {"a": 8.52}, "sites": [["Ca", "4a", 0, 0, 0], ["Mg", "4c", 0.25, 0.25, 0.25], ["Mg", "16e", 0.625, 0.625, 0.625]], "relaxed_in": "r²SCAN", "starting_structure": "a calculated one from the Alexandria database"}, "values": {"plasma_frequency_eV": 4.78, "rms_fermi_velocity_1e5_m_per_s": 7.48, "resistivity_times_mean_free_path_1e-16_ohm_m2": 17.4}, "ground_state": {"method": "r²SCAN", "program": "dft", "energy_above_hull_meV_per_atom": 43, "magnetic_order": "none"}, "notes_on_the_results": {"notes": ["On their own k-mesh, these sums have 0.40 states per eV and atom at the Fermi level."]}, "run_times": {"this_property": ["r²SCAN single point with band energies, 3 runs (6 atoms, 7×7×7 k-mesh): from 6 s (bands at 29 k-points) to 33 s (bands at 120 k-points) on 4 vCPUs, summing to 46 s.", "r²SCAN single point with band energies, 2 runs (6 atoms, 7×7×7 k-mesh, bands at 320 k-points): 6 to 17 s each on 16 vCPUs.", "BoltzTraP2, band interpolation and Boltzmann transport, 3 runs (6 atoms): from 8 s (5 bands, 29 irreducible k-points) to 9 s (4 bands, 120 irreducible k-points) on 4 vCPUs (AMD EPYC), summing to 26 s.", "Together these used 11 vCPU-minutes."]}}